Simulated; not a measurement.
{"property": "capture of carriers at a defect's level", "host": "rutile SnO₂", "formula": "SnO2", "space_group": "P4_2/mnm", "defect": "Ni on a site of Sn", "symbol": "Ni_Sn", "level": "(-1/-2)", "series": ["Capture at the levels of Ni_Sn in rutile SnO₂", "Capture at the (-1/-2) level of Ni_Sn in rutile SnO₂, alone and with a neighbouring defect", "Capture at the (-1/-2) level of defects on a site of Sn in rutile SnO₂", "Capture at the (-1/-2) level of Ni on a cation's site, in several hosts"], "method": "Every value is calculated by DFT, and not measured, in our plane-wave PAW DFT code. Each is under its method's name: the screened hybrid HSE06; DD-r²SCAN, which is r²SCAN with a share of 1/ε∞ = 0.243 of unscreened exact exchange; the middle-range hybrid HISS; or plain r²SCAN, whose gap is too narrow. The cell has 120 sites, on r²SCAN's lattice, with one mean-value k-point and smooth cutoffs centred on 510 eV (HSE06 and HISS) and 540 eV (DD-r²SCAN and r²SCAN). Each charge's start came from a search of many sites, shapes and spins in r²SCAN and HSE06. HSE06 relaxed those starts. To find two states that a downhill path joins, one charge's structure is then given the other charge and relaxed. Each method relaxed both states at those spins, and followed each along the line through the minima, with closed shells kept unpolarised. Lower electronic states were searched for at both minima's structures, and not at the other points. The points take a looser SCF tolerance than the default, which moved a test's energy by under 0.2 meV. Where the carrier leaves its orbital on the defect, the difference of the two curves is extended as a straight line. Levels have Kumagai and Oba's correction (Phys. Rev. B 89, 195205), and count from that method's own band edges. The ions beyond the cell are added, as a second vibration that a point charge displaces, to the relaxation energies, Huang–Rhys factors, light, barriers and cross-sections. Cross-sections follow Alkauskas, Yan and Van de Walle (Phys. Rev. B 90, 075202), on each method's anharmonic curves. All take HSE06's electron–phonon coupling with the bands within 26 meV of the edge, uncorrected for the cell's charge, and a point charge's Sommerfeld factor at HSE06's harmonic mean mass. That analysis is by our own code. There is no spin–orbit coupling, dispersion term, vibrational entropy or narrowing of the gap by vibrations.", "lab_check": {"result": "This kind missed most of the marks that were set before it was compared with measurements. Only its levels passed. The figures are HSE06's, mostly for Si, Ge and GaN, and no gate oxide or silicon nitride was checked.", "levels": "Passed in HSE06 and DD-r²SCAN, and missed in the other two. 55 of 57 were found, and missed by 0.13 eV on average (10% of the gap), and by up to 0.67. DD-r²SCAN's missed by 0.13, HISS's by 0.18 and r²SCAN's by 0.28. Differences within a host missed by 0.14 eV, which is 90% of their mean size, though those over 0.2 eV had the right sign in 93% of pairs. The only three in oxides (Ga₂O₃ and ZnO) were all about 0.4 eV too shallow (34 to 71% of their depth). HSE06's gaps of GaN and AlN are 8% too narrow, and the other hybrids' 5 to 16% too wide. Oxides' gaps may be further off.", "relaxation_energies": "Missed. 20 were too large by 0.17 eV on average (53% of the measured mean), as an offset and not a factor, and the other hybrids' were larger still. In GaN about 0.07 eV of that comes from how the measured ones are defined. Changes within a host were good to 28%, and those over 0.1 eV had the right sign in 96% of pairs. Ten phonon energies were 37% too low, largely as they leave out the ions beyond the cell.", "light": "Missed. All 16 energies were too low, by 0.45 eV on average (17%; DD-r²SCAN's missed by 12% and HISS's by 11%) and by up to 1.3 in ZnO, though changes over 0.2 eV within a host all had the right sign. Ten widths in GaN were within 11% on average, but their order was unreliable.", "cross_sections": "Missed badly. 30 of 44 got a value. The 16 that release under three times their relaxation energy were off by a median factor of 10, and by up to 10⁵. The other 14 were off by a median factor of about 6,000, and by up to 10¹⁰ or more, nearly all too low, as were all 7 at attractive centres.", "barriers": "Missed. The cross-sections' own had a value for only 11, which missed by 0.02 eV on average, or as much as their size. Of the 16 classical barriers on the curves, 8 were under 0.1 eV, and the rest were 0.12 to 2.3 eV. So a high barrier or a small cross-section here doesn't show that the real capture is slow."}, "known_error": "A random sample, of 69 levels of 25 defects, was repeated in HSE06 in a cell about twice as large, at one k-point. In gaps over 2 eV the levels moved by 0.3% of the gap on average, the relaxation energies by 1.5% of their mean and the barriers by 5% of theirs. In narrower gaps those were 1.3%, 7% and 27%, the last mostly in a few cases. Cross-sections typically moved under twofold, but at worst by over 10⁵ (in Ge). By the later, fuller set of those repeats, about one in nine distances between the minima, and one in seven Huang–Rhys factors, moved by 10% or more. Searching 26 crossings in all coordinates changed their barriers by about 20% of their mean, and lowered 5 by over 0.1 eV. In a small cell, VASP's HSE06 repeated 172 sums of the two relaxation energies to 0.3% of their mean in the wider gaps, and to 0.5% in the narrower. In one more it ended in another electronic state, and was 55% higher. A barrier that rests on an extended curve is rough. Searching 47 defects again, with three times the random moves, found a state that was over 0.1 eV lower at 5 of their 154 stable charges (3%), all in oxides.", "definitions": "Q is the mass-weighted distance along the straight line from the higher charge's minimum (x = 0) to the lower's (x = 1). A charge's relaxation energy is its energy at the other's structure above its own minimum. Its phonon energy is from the cell's curvature along Q about that minimum, and its Huang–Rhys factor counts the phonons in its relaxation. A barrier on the curves is the least classical energy at which the two states meet, with the carrier at its band's edge. Tunnelling or a crossing off the line can make a real activation energy far lower, and a repulsive centre's field adds to it. Marcus's is (released − λ)²/4λ, for the mean relaxation energy λ, where the two are within twofold. A capture is inverted if it releases more than the final charge's relaxation energy. Light's energies are vertical ones, between the level and that band's edge. They're given where they lie in the gap and both charges keep the carrier on the defect, and don't show that it glows. A width is at half height, for a Gaussian. It takes one vibration along the line for all those in the cell, and so is narrower than they would give wherever soft and stiff ones both take part. A cross-section is for direct capture by many phonons alone, into one final structure, and is the coefficient over √(3kT/m), with the density-of-states mass. It leaves out capture through excited or hydrogen-like states, other vibrations, Auger capture and light, so a real one can be far larger. The carrier is taken to be in its band, though many oxides trap holes by themselves. A host's atom between the sites, with an empty site beside it, has sometimes just swung aside by about 1 Å, with its bonds whole. A small v is a vacancy.", "notes_with_values_in_HSE06_unless_they_name_another_method": ["Some of these results are doubtful; see the notes after them."], "band_gap_eV": {"HSE06": 2.86, "DD-r²SCAN": 3.99, "HISS": 4.05, "r²SCAN": 1.78}, "level_above_valence_band_eV": {"HSE06": 1.99, "DD-r²SCAN": 2.35, "HISS": 2.22, "r²SCAN": 1.52}, "distance_between_the_minima_u½Å": {"HSE06": 1.02, "DD-r²SCAN": 1.08, "HISS": 1.11, "r²SCAN": 0.88}, "longest_move_of_an_atom_Å": {"HSE06": 0.08, "DD-r²SCAN": 0.08, "HISS": 0.09, "r²SCAN": 0.07}, "part_of_each_relaxation_energy_from_ions_beyond_the_cell_eV": 0.28, "states": [{"charge": -1, "net_spin_μB": 3, "structure_in_HSE06": "One Ni lies on a 6-fold site of Sn, with 6 O at 2.00 to 2.03 Å.", "relaxation_energy_eV": {"HSE06": 0.72, "DD-r²SCAN": 0.78, "HISS": 0.82, "r²SCAN": 0.6}, "phonon_energy_meV": {"HSE06": 60, "DD-r²SCAN": 61, "HISS": 62, "r²SCAN": 59}, "Huang_Rhys_factor": {"HSE06": 11.0, "DD-r²SCAN": 12.0, "HISS": 12.0, "r²SCAN": 9.0}}, {"charge": -2, "net_spin_μB": 2, "structure_in_HSE06": "One Ni lies on a 6-fold site of Sn, with 6 O at 2.08 to 2.09 Å.", "relaxation_energy_eV": {"HSE06": 0.72, "DD-r²SCAN": 0.78, "HISS": 0.82, "r²SCAN": 0.6}, "phonon_energy_meV": {"HSE06": 59, "DD-r²SCAN": 60, "HISS": 60, "r²SCAN": 59}, "Huang_Rhys_factor": {"HSE06": 11.0, "DD-r²SCAN": 12.0, "HISS": 13.0, "r²SCAN": 9.0}}], "electron_capture": {"reaction": "Ni_Sn(-1) + e⁻ → Ni_Sn(-2)", "centre": "repulsive", "energy_released_eV": {"HSE06": 0.87, "DD-r²SCAN": 1.64, "HISS": 1.83, "r²SCAN": 0.26}, "barrier_on_the_curves_eV": {"HSE06": 0.01, "r²SCAN": 0.05}, "Marcus's_barrier_eV": {"HSE06": 0.01, "DD-r²SCAN": 0.23, "HISS": 0.31, "r²SCAN": 0.05}, "emitted_light_eV": {"HSE06": 0.15, "DD-r²SCAN": 0.86, "HISS": 1.01}, "its_width_at_0_K_eV": {"DD-r²SCAN": 0.54, "HISS": 0.55}, "absorbed_light_that_frees_the_carrier_eV": {"HSE06": 1.6, "DD-r²SCAN": 2.43, "HISS": 2.65, "r²SCAN": 0.86}, "doubts_on_the_cross_section": "The coupling along the line is very weak, as it is where symmetry forbids it, so other vibrations, or a band just past the edge, may carry the capture.", "direct_multiphonon_cross_section_at_300_K_cm²": {"HSE06": 1.4e-20, "DD-r²SCAN": 2.2e-22, "HISS": 6.2e-23, "r²SCAN": 2.1e-21}, "its_range_among_the_hybrids_in_decades": 2.4, "in_HSE06": {"coupling_eV_per_u½Å": 0.0006, "coupling_taken_at": "Ni_Sn(-2)", "Sommerfeld_factor_at_300_K": 0.04, "coefficient_at_300_K_cm³_per_s": 3.5e-13, "cross_section_cm²": {"150 K": 6e-21, "450 K": 2e-20}, "its_activation_energy_near_300_K_eV": 0.02}}, "hole_capture": {"reaction": "Ni_Sn(-2) + h⁺ → Ni_Sn(-1)", "centre": "attractive", "energy_released_eV": {"HSE06": 1.99, "DD-r²SCAN": 2.35, "HISS": 2.22, "r²SCAN": 1.52}, "barrier_rests_on_an_extended_curve_in": "r²SCAN", "Marcus's_barrier_eV": {"HSE06": 0.55, "DD-r²SCAN": 0.78, "HISS": 0.6, "r²SCAN": 0.35}, "emitted_light_eV": {"HSE06": 1.27, "DD-r²SCAN": 1.56, "HISS": 1.4, "r²SCAN": 0.92}, "its_width_at_0_K_eV": {"HSE06": 0.51, "DD-r²SCAN": 0.54, "HISS": 0.55, "r²SCAN": 0.48}, "absorbed_light_that_frees_the_carrier_eV": {"HSE06": 2.71, "DD-r²SCAN": 3.13, "HISS": 3.04}, "doubts_on_the_cross_section": "An attractive centre often captures much faster through its hydrogen-like states.", "direct_multiphonon_cross_section_at_300_K_cm²": {"HSE06": 3.5e-18, "DD-r²SCAN": 9e-20, "HISS": 1.3e-18, "r²SCAN": 9.6e-17}, "its_range_among_the_hybrids_in_decades": 1.6, "in_HSE06": {"coupling_eV_per_u½Å": 0.025, "coupling_taken_at": "Ni_Sn(-1)", "Sommerfeld_factor_at_300_K": 34.0, "coefficient_at_300_K_cm³_per_s": 3.5e-11, "cross_section_cm²": {"150 K": 3e-18, "450 K": 8.1e-18}, "its_activation_energy_near_300_K_eV": 0.04}}, "agreement_between_methods": {"the_level_lies": {"in the gap's upper half": "HSE06, DD-r²SCAN, HISS and r²SCAN"}, "the_lower_barrier_on_the_curves_is": {"the electron's": "HSE06, DD-r²SCAN, HISS and r²SCAN"}, "the_electron's_capture_is": {"inverted": "HSE06, DD-r²SCAN and HISS", "not inverted": "r²SCAN"}, "the_hole's_capture_is": {"inverted": "HSE06, DD-r²SCAN, HISS and r²SCAN"}, "range_of_λ_among_the_hybrids_as_percent_of_its_mean": 13}, "atoms_in_HSE06": {"orbital_that_takes_the_carrier": "By Löwdin's projections at x = 0.5 and one k-point, which can make like atoms differ, it has 84% on Ni1 (mostly d), and 0% on the half of the atoms that is furthest from the defect.", "bonds_and_near_distances_that_change_most_Å_from_-1_to_-2": ["O1–Ni1 2.003 → 2.082", "O2–Ni1 2.003 → 2.081", "O4–Ni1 2.025 → 2.093", "O3–Ni1 2.025 → 2.093", "O5–Ni1 2.026 → 2.093", "O6–Ni1 2.026 → 2.093"], "columns": "atom | place at x = 0, in Å from the defect's middle | move to x = 1, in Å | moments at x = 0 and 1, in μB | Bader charges likewise", "nearest_atoms": ["Ni1 | 0.00 0.00 0.00 | 0.00 0.00 0.00 | 2.20 1.75 | 1.73 1.39", "O1 | 1.42 1.41 0.00 | 0.06 0.05 0.00 | 0.13 0.03 | -1.24 -1.28", "O2 | -1.42 -1.41 0.00 | -0.06 -0.05 0.00 | 0.13 0.03 | -1.24 -1.28", "O3 | 0.91 -0.91 -1.57 | 0.02 -0.02 -0.06 | 0.11 0.03 | -1.27 -1.30", "O4 | 0.91 -0.91 1.57 | 0.02 -0.02 0.06 | 0.11 0.03 | -1.27 -1.30", "O5 | -0.91 0.91 -1.57 | -0.02 0.02 -0.06 | 0.11 0.03 | -1.27 -1.30", "O6 | -0.91 0.91 1.57 | -0.02 0.02 0.06 | 0.11 0.03 | -1.27 -1.30"]}, "curves_in_HSE06": {"columns": "x | Q in u½Å | the cell's energy in eV above its own minimum, of Ni_Sn(-1) | of Ni_Sn(-2). Brackets mark a point that the curve leaves out, as one charge's electrons are changing their state there or before it, and a dash one that wasn't obtained.", "points": ["-2.31 | -2.36 | 2.610 | (4.250)", "-1.72 | -1.75 | 1.409 | (3.228)", "-1.14 | -1.16 | 0.607 | 2.027", "-0.56 | -0.57 | 0.144 | 1.074", "0.00 | 0.00 | 0.000 | 0.440", "0.25 | 0.26 | 0.028 | 0.247", "0.50 | 0.51 | 0.112 | 0.110", "0.75 | 0.77 | 0.249 | 0.028", "1.00 | 1.02 | 0.440 | 0.000", "1.57 | 1.60 | 1.067 | 0.139", "2.18 | 2.22 | 2.029 | 0.598", "2.81 | 2.86 | 3.314 | 1.398", "3.47 | 3.54 | (4.062) | 2.598"]}, "host_crystal": {"primitive_cell_Å": ["0.0000 0.0000 3.2007", "4.7596 0.0000 0.0000", "0.0000 4.7596 0.0000"], "supercell_matrix": [[-2, 2, -1], [2, -1, -2], [-2, -2, 1]], "nearest_image_Å": 12.4, "means_over_directions_in_r²SCAN": {"optical_permittivity": 4.12, "static_permittivity": 11.2, "mean_longitudinal_optical_phonon_meV": 79}, "masses_of_one_band_and_valley_in_HSE06": {"electron": {"density_of_states": 0.23, "harmonic_mean": 0.23}, "hole": {"density_of_states": 1.4, "harmonic_mean": 1.4}}}, "notes_on_the_results": {"notes_with_values_in_HSE06_unless_they_name_another_method": ["In the search for starts Ni_Sn(-1) had another spin within 0.1 eV, so its spin is undecided.", "In r²SCAN the search's lowest Ni_Sn(-1) had a net spin of 1 μB, but that method's values here are at HSE06's spin."]}, "run_times": ["HSE06 relaxation and search for lower electronic states in our DFT code, 3 runs (120 atoms): 20 to 40 s each on one H100.", "HSE06 in our DFT code: both charges' relaxations, the points of both curves, and the searches for lower electronic states (120 atoms): 227 s on one H100.", "HSE06 relaxation of the perfect supercell, and band edges in the primitive cell, in our DFT code (120 atoms): 16 s on one H200.", "HSE06 electron–phonon couplings with the band edges in our DFT code (120 atoms): 139 s on one H100.", "DD-r²SCAN in our DFT code: both charges' relaxations, the points of both curves, and the searches for lower electronic states (120 atoms): 284 s on one H100.", "DD-r²SCAN relaxation of the perfect supercell, and band edges in the primitive cell, in our DFT code (120 atoms): 12 s on one H200.", "HISS in our DFT code: both charges' relaxations, the points of both curves, and the searches for lower electronic states (120 atoms): 266 s on one H100.", "HISS relaxation of the perfect supercell, and band edges in the primitive cell, in our DFT code (120 atoms): 22 s on one H200.", "r²SCAN in our DFT code: both charges' relaxations, the points of both curves, and the searches for lower electronic states (120 atoms): 746 s on 32 vCPUs (Intel Xeon 6975P-C).", "r²SCAN relaxation of the perfect supercell, and band edges in the primitive cell, in our DFT code (120 atoms): 14 s on 32 vCPUs (Intel Xeon)."]}